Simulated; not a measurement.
{"material": "amorphous SiO₂/largely crystalline HfO₂ with an oxide layer of 75% Lu and 25% Sn", "family": "dipole layers between amorphous silica and largely crystalline hafnia", "design": {"dopant": "Sn", "codopant": "Lu", "share": 75}, "added_cations_1e14_per_cm2": {"Lu": 5.44, "Sn": 1.81}, "method": "Learned potentials made this structure. NEP89 quenched the two films, and PET-MAD relaxed them, and then, with every mass set to 25 u, melted the middle of the stack at 5000 K, held it at 3200 K for 4.5 ps, cooled it to 1400 K in 9 ps and then to 100 K, and relaxed it. r²SCAN at 500 eV (PAW, Γ point, dipole correction) then relaxed it for up to 12 steps, towards 0.12 eV/Å. Atoms tagged 0 stayed where the potentials put them, and those tagged 2 moved as one body. The undoped stacks' and crystalline oxides' values were calculated beforehand in the DFT code, with the same PAW files. A threshold shift is the vacuum step of a blank, which is the same stack with a layer of HfO₂, less this stack's.", "check_against_measurements": "This method missed its check: for six elements, differences between mean shifts were 0.32 V off, where 0.25 was allowed and predicting no change gives 0.44. That supports a large change's direction, and not its size. The other quantities are unchecked. No measured shift was compared for Lu. No measured shift was compared for Sn.", "limits": "There is no silicon channel, gate metal or fixed charge, and the layer was put at the interface by hand. The potentials have no explicit long-range electrostatics. PET-MAD's energies favour large dipoles more than r²SCAN's do, so it probably exaggerates differences between layers. The slab's free faces can set its gap. The melt's height is fixed by an assumed volume for each oxide, which the added thickness mostly repeats.", "note": "This is one small glass. Its step scatters from glass to glass by 0.6 to 1.2 V, depending on the layer, so only the mean of many is a prediction. A state's shares are as the DFT code divides it among the atoms, and another division would give other shares.", "zero_of_the_shifts": "The blank only adds HfO₂ to HfO₂, which should shift nothing, yet its vacuum step lies 0.26 ± 0.05 V from that of the stack with no layer, for an unknown cause. So the zero of these shifts is unsure by about that much, and those from the blank were mostly more negative than the measured ones.", "threshold_shift_of_all_cells_V": {"mean": -0.332, "standard_error": 0.072, "cells": 120, "mean_from_the_stack_with_no_layer": -0.061}, "r2SCAN": {"vacuum_step_hafnia_less_silica_eV": 0.196, "slab_gap_eV": 2.657, "highest_filled_state_shares": {"O": 0.95, "Si": 0.0, "Hf": 0.05, "Lu": 0.0, "Sn": 0.0}, "lowest_empty_state_shares": {"O": 0.56, "Si": 0.06, "Hf": 0.04, "Lu": 0.01, "Sn": 0.34}, "threshold_shift_V": -2.051, "largest_force_left_eV_per_angstrom": 0.096, "dopants": {"Lu": {"effective_coordination_number": 5.01, "oxygen_bond_angstrom": 2.208, "share_of_its_oxygens_on_Si": 0.48, "share_of_its_oxygens_on_Hf": 0.71}, "Sn": {"effective_coordination_number": 4.93, "oxygen_bond_angstrom": 2.02, "share_of_its_oxygens_on_Si": 0.5, "share_of_its_oxygens_on_Hf": 0.5}}, "Si_O_Si_bridges": 36, "oxygens_on_one_Si": 24, "O_O_bonds": 0}, "structure_from_the_learned_potentials": {"cell_angstrom": [10.5, 10.5, 29.0], "elements": "O O O O O O O O O O Si O O Si O Si O Si Si Si O O Si O Si Si O O O O O O O O O Si Si Si Si O O O O Si Si Si Si O O O O O O Si O Si Si Si O Si Si O O O Si O O O O O O O Hf O O Hf O O O Hf Hf O Hf O Hf Hf Hf Hf O Hf O O Hf O O O Hf Hf Hf O O O O O O O O O O O O Hf Hf O Hf Hf O O O Hf O O Hf O O O O O Hf O O O O O O Hf O O Hf O O O O Hf Lu Lu O Lu Lu O O O O O O O Lu O O Lu Sn O O O Sn", "tags": "000000101001100110010111001110000001011111110011010100101011101010111111111211222211112211212122112222211112221211221211111121212122122122112222111111111111111111111", "positions_angstrom": [[5.554, 1.892, 6.256], [6.562, 4.452, 5.748], [10.26, 9.547, 7.694], [0.335, 1.472, 8.812], [4.855, 10.169, 7.621], [3.696, 0.195, 5.28], [7.952, 5.833, 12.585], [0.95, 10.071, 5.367], [10.294, 7.086, 12.385], [6.982, 8.707, 7.722], [5.445, 3.518, 6.55], [2.976, 8.477, 13.086], [2.41, 6.019, 11.902], [2.313, 3.588, 6.184], [0.058, 5.784, 7.959], [4.719, 6.568, 9.781], [2.376, 5.858, 15.068], [0.138, 5.9, 6.345], [1.889, 1.726, 8.416], [3.504, 7.092, 12.499], [4.656, 7.613, 8.526], [9.41, 5.569, 10.417], [2.044, 9.924, 16.8], [7.383, 3.357, 9.922], [2.177, 0.62, 5.74], [10.296, 10.442, 9.022], [8.724, 4.567, 15.359], [1.572, 1.497, 11.9], [9.403, 2.409, 11.273], [8.821, 9.131, 5.663], [3.919, 3.954, 6.092], [5.776, 3.847, 8.14], [0.394, 7.495, 5.995], [2.238, 0.575, 7.348], [6.264, 9.827, 5.48], [6.563, 9.704, 11.485], [7.304, 8.705, 6.108], [2.985, 1.932, 11.281], [10.32, 4.859, 9.27], [10.263, 4.453, 12.856], [8.742, 0.776, 9.294], [6.136, 5.747, 9.93], [4.537, 7.31, 11.203], [2.574, 4.902, 10.734], [7.601, 5.665, 6.19], [6.919, 4.729, 8.944], [8.835, 2.378, 9.774], [5.751, 9.22, 12.845], [7.612, 5.646, 7.813], [3.511, 5.524, 9.561], [9.173, 5.46, 5.744], [9.535, 3.518, 8.786], [2.057, 3.175, 7.732], [10.387, 9.056, 6.151], [0.232, 9.536, 10.26], [5.102, 0.3, 6.136], [7.945, 3.268, 14.725], [5.566, 8.991, 8.486], [1.184, 4.478, 10.054], [0.524, 7.379, 17.007], [5.987, 1.54, 16.095], [7.103, 7.134, 5.653], [4.54, 6.362, 13.541], [1.957, 2.213, 5.318], [9.448, 5.686, 12.076], [1.336, 4.87, 5.834], [5.86, 9.463, 10.019], [7.837, 8.639, 11.615], [3.29, 3.574, 11.328], [6.87, 3.306, 13.538], [2.888, 1.58, 9.673], [7.04, 0.715, 11.705], [6.658, 6.206, 19.42], [9.838, 1.84, 18.056], [8.302, 7.087, 20.125], [1.271, 7.318, 22.188], [8.37, 5.556, 18.082], [5.778, 1.577, 17.724], [8.271, 5.953, 23.663], [10.022, 4.654, 23.292], [4.774, 2.069, 22.191], [4.774, 5.95, 23.66], [10.031, 6.259, 19.472], [7.848, 2.128, 19.977], [1.018, 2.947, 18.553], [8.462, 10.134, 14.733], [6.52, 9.902, 23.29], [6.524, 4.657, 23.291], [6.676, 0.227, 15.454], [6.457, 0.645, 19.622], [6.52, 8.43, 21.898], [1.471, 1.833, 20.095], [1.27, 2.068, 22.192], [1.284, 7.149, 20.136], [1.27, 8.758, 23.713], [8.269, 0.7, 23.667], [4.903, 8.398, 17.744], [9.666, 10.298, 18.187], [10.019, 9.904, 23.291], [3.022, 3.179, 21.906], [10.022, 3.18, 21.904], [8.268, 8.759, 23.71], [4.775, 3.51, 23.717], [1.559, 2.946, 14.159], [10.104, 6.668, 15.88], [2.88, 4.269, 19.169], [4.787, 6.989, 19.905], [4.768, 0.7, 23.662], [10.022, 8.429, 21.901], [3.021, 8.431, 21.9], [4.71, 1.938, 20.003], [8.271, 7.318, 22.185], [4.487, 3.273, 18.379], [4.571, 1.548, 15.26], [4.77, 7.318, 22.186], [3.022, 4.654, 23.293], [7.856, 10.03, 18.839], [1.272, 5.949, 23.661], [2.188, 0.389, 15.499], [8.015, 6.478, 16.239], [7.121, 2.753, 16.088], [9.55, 10.15, 16.275], [4.188, 6.035, 15.613], [4.702, 8.257, 15.671], [8.272, 3.511, 23.717], [5.045, 9.695, 19.374], [10.019, 5.901, 21.705], [4.148, 4.009, 16.436], [8.272, 2.067, 22.192], [6.667, 7.391, 17.724], [1.271, 3.507, 23.72], [3.014, 0.652, 21.706], [1.172, 6.193, 17.924], [3.021, 5.903, 21.706], [10.017, 0.651, 21.707], [2.89, 6.199, 19.404], [4.771, 8.758, 23.714], [6.518, 0.652, 21.706], [0.043, 2.282, 12.897], [3.506, 9.83, 17.472], [1.268, 0.699, 23.665], [6.523, 5.902, 21.703], [6.524, 3.18, 21.903], [3.02, 9.905, 23.291], [4.173, 9.79, 14.223], [0.582, 4.836, 14.985], [1.24, 10.342, 18.165], [6.12, 2.513, 11.815], [3.071, 0.46, 19.487], [7.983, 8.181, 14.824], [1.199, 3.506, 16.606], [3.801, 6.718, 17.616], [9.986, 8.058, 18.106], [2.932, 1.99, 17.826], [1.531, 8.453, 16.349], [4.303, 1.37, 12.011], [8.279, 3.332, 18.344], [10.181, 4.26, 19.271], [6.374, 5.982, 15.307], [6.599, 7.153, 13.396], [9.792, 8.887, 11.854], [9.805, 10.342, 13.171], [9.04, 2.061, 14.376], [6.151, 4.352, 18.857], [2.73, 2.442, 15.748]]}, "structure_after_r2SCAN": {"cell_angstrom": [10.5, 10.5, 29.0], "elements": "O O O O O O O O O O Si O O Si O Si O Si Si Si O O Si O Si Si O O O O O O O O O Si Si Si Si O O O O Si Si Si Si O O O O O O Si O Si Si Si O Si Si O O O Si O O O O O O O Hf O O Hf O O O Hf Hf O Hf O Hf Hf Hf Hf O Hf O O Hf O O O Hf Hf Hf O O O O O O O O O O O O Hf Hf O Hf Hf O O O Hf O O Hf O O O O O Hf O O O O O O Hf O O Hf O O O O Hf Lu Lu O Lu Lu O O O O O O O Lu O O Lu Sn O O O Sn", "tags": "000000101001100110010111001110000001011111110011010100101011101010111111111211222211112211212122112222211112221211221211111121212122122122112222111111111111111111111", "positions_angstrom": [[5.554, 1.892, 6.256], [6.562, 4.452, 5.748], [10.26, 9.547, 7.694], [0.335, 1.472, 8.812], [4.855, 10.169, 7.621], [3.696, 0.195, 5.28], [7.754, 6.135, 12.374], [0.95, 10.071, 5.367], [10.182, 7.2, 12.249], [6.982, 8.707, 7.722], [5.445, 3.518, 6.55], [2.793, 8.688, 12.751], [2.29, 6.092, 11.759], [2.313, 3.588, 6.184], [0.058, 5.784, 7.959], [4.669, 6.545, 9.74], [2.13, 6.321, 14.796], [0.138, 5.9, 6.345], [1.889, 1.726, 8.416], [3.32, 7.245, 12.322], [4.656, 7.613, 8.526], [9.282, 5.601, 10.286], [1.732, 10.357, 16.469], [7.376, 3.377, 9.897], [2.177, 0.62, 5.74], [10.296, 10.442, 9.022], [8.52, 4.883, 15.174], [1.467, 1.522, 11.912], [9.451, 2.473, 11.162], [8.821, 9.131, 5.663], [3.919, 3.954, 6.092], [5.776, 3.847, 8.14], [0.394, 7.495, 5.995], [2.238, 0.575, 7.348], [6.264, 9.827, 5.48], [6.526, 9.948, 11.379], [7.304, 8.705, 6.108], [2.865, 1.945, 11.293], [10.255, 4.838, 9.233], [9.977, 4.618, 12.72], [8.729, 0.766, 9.268], [6.072, 5.711, 9.919], [4.45, 7.377, 11.094], [2.505, 4.91, 10.675], [7.601, 5.665, 6.19], [6.919, 4.729, 8.944], [8.803, 2.374, 9.72], [5.632, 9.47, 12.666], [7.612, 5.646, 7.813], [3.466, 5.497, 9.502], [9.173, 5.46, 5.744], [9.482, 3.508, 8.696], [2.057, 3.175, 7.732], [10.387, 9.056, 6.151], [0.236, 9.559, 10.266], [5.102, 0.3, 6.136], [7.766, 3.593, 14.521], [5.566, 8.991, 8.486], [1.106, 4.437, 10.039], [0.241, 7.813, 16.683], [5.702, 1.934, 15.827], [7.103, 7.134, 5.653], [4.348, 6.565, 13.381], [1.957, 2.213, 5.318], [9.246, 5.855, 11.926], [1.336, 4.87, 5.834], [5.83, 9.572, 9.96], [7.82, 8.942, 11.55], [3.264, 3.587, 11.287], [6.711, 3.603, 13.303], [2.864, 1.58, 9.69], [6.905, 0.993, 11.565], [6.34, 6.675, 19.136], [9.569, 2.29, 17.752], [7.99, 7.581, 19.798], [0.953, 7.821, 21.851], [8.068, 5.995, 17.844], [5.458, 1.999, 17.439], [7.953, 6.455, 23.327], [9.704, 5.156, 22.956], [4.456, 2.572, 21.854], [4.456, 6.452, 23.323], [9.72, 6.732, 19.17], [7.528, 2.613, 19.634], [0.734, 3.438, 18.25], [8.173, 10.495, 14.512], [6.202, 10.404, 22.953], [6.206, 5.159, 22.954], [6.386, 0.608, 15.207], [6.158, 1.101, 19.304], [6.202, 8.932, 21.561], [1.159, 2.29, 19.755], [0.952, 2.57, 21.855], [0.972, 7.657, 19.8], [0.952, 9.261, 23.376], [7.951, 1.202, 23.331], [4.638, 8.869, 17.387], [9.393, 10.772, 17.953], [9.701, 10.406, 22.954], [2.704, 3.681, 21.57], [9.704, 3.682, 21.568], [7.95, 9.261, 23.373], [4.457, 4.012, 23.38], [1.449, 3.383, 13.851], [9.841, 7.063, 15.566], [2.592, 4.752, 18.846], [4.479, 7.474, 19.595], [4.45, 1.202, 23.326], [9.704, 8.931, 21.564], [2.703, 8.933, 21.564], [4.395, 2.407, 19.694], [7.953, 7.82, 21.849], [4.197, 3.726, 18.125], [4.312, 1.974, 14.969], [4.452, 7.82, 21.849], [2.704, 5.156, 22.956], [7.57, 10.487, 18.552], [0.954, 6.451, 23.324], [1.8, 0.87, 15.2], [7.767, 6.91, 16.032], [6.87, 3.116, 15.843], [9.23, 10.584, 16.05], [3.924, 6.398, 15.41], [4.479, 8.644, 15.334], [7.954, 4.013, 23.381], [4.731, 10.176, 19.027], [9.701, 6.403, 21.368], [3.877, 4.409, 16.148], [7.954, 2.569, 21.856], [6.393, 7.856, 17.43], [0.953, 4.01, 23.384], [2.696, 1.154, 21.37], [0.911, 6.651, 17.608], [2.703, 6.405, 21.37], [9.699, 1.154, 21.371], [2.582, 6.682, 19.097], [4.453, 9.26, 23.377], [6.2, 1.154, 21.37], [-0.071, 2.43, 12.854], [3.221, 10.271, 17.067], [0.95, 1.201, 23.328], [6.205, 6.404, 21.366], [6.206, 3.683, 21.567], [2.702, 10.407, 22.954], [3.936, 10.151, 13.823], [0.354, 5.25, 14.707], [0.965, 10.714, 17.877], [5.862, 2.75, 11.68], [2.768, 0.892, 19.163], [7.743, 8.544, 14.608], [0.938, 3.918, 16.284], [3.522, 7.198, 17.32], [9.668, 8.479, 17.757], [2.647, 2.426, 17.534], [1.203, 8.904, 15.984], [4.145, 1.358, 12.08], [7.997, 3.784, 17.988], [9.907, 4.739, 18.946], [6.155, 6.325, 15.13], [6.377, 7.418, 13.225], [9.767, 9.058, 11.89], [9.704, 10.598, 13.091], [8.814, 2.334, 14.207], [5.828, 4.833, 18.524], [2.5, 2.847, 15.487]]}, "run_times": ["melt and quench of 2 cells with the learned potential PET-MAD, 64 runs (165 atoms): 3,863 to 7,156 s each on 4 vCPUs (AMD EPYC).", "r²SCAN relaxation, 128 runs (165 atoms): 141 to 1,082 s each on 16 vCPUs (AMD EPYC, Intel Xeon).", "HSE06 single point, 4 runs (165 atoms): 471 to 678 s each on 16 vCPUs (AMD EPYC)."]}